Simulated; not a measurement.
{"formula": "N2S3O2", "space_group": "C2/c", "property": "band gap", "method": {"name": "HSE06, without phonons or spin–orbit coupling, but for the values that name the coupling", "program": "dft", "known_error": ""}, "notes": ["HSE06's band edges were sought on its k-mesh, at points where the ground state's bands lie at or near their edges, and where its own levels pointed to a narrower gap. So a place that symmetry doesn't fix is usually taken from those bands, and is only rough.", "Coordinates of k are in the reciprocal axes of the conventional cell."], "caution": "The crystal's structure or ground state is in some doubt; see the notes after the results.", "values": {"band_gap_eV": 2.14, "gap_type": "indirect", "valence_top_at": "zone-boundary point k = (1, 0, 0)", "conduction_bottom_at": "near k = (0.98, 0.42, 0.01)", "least_direct_gap_eV": 2.3, "least_direct_gap_at": "zone-boundary point k = (1, 0, 0)", "band_gap_with_spin_orbit_eV": 2.15}, "structure": {"cell": {"a": 16.301, "b": 4.502, "c": 6.375, "beta": 97.16}, "sites": [["N", "8f", 0.0703, 0.1387, 0.1924], ["S", "4e", 0, 0.3746, 0.25], ["S", "8f", 0.1552, 0.2304, 0.1299], ["O", "8f", 0.1721, 0.4493, 0.6215]], "relaxed_in": "r²SCAN+rVV10", "starting_structure": "a measured one from the Crystallography Open Database"}, "ground_state": {"method": "r²SCAN+rVV10", "program": "dft", "energy_above_hull_meV_per_atom": 309, "band_gap_eV": 1.51, "magnetic_order": "none"}, "notes_on_the_results": {"notes": ["The gap with spin–orbit coupling is HSE06's, plus the 0.01 eV that the coupling adds to the gap in r²SCAN on this structure.", "The remaining notes are on the crystal's structure and ground state.", "Learned potentials relaxed some other structures of this formula and put them higher, and DFT didn't calculate them, so one may still be lower."]}, "run_times": {"this_property": ["HSE06 single point with band energies (14 atoms, 48 k-points, bands at 4 k-points): 34 s on 16 vCPUs (Intel Xeon).", "r²SCAN single point (14 atoms, 48 k-points): 4 s on 4 vCPUs (AMD EPYC 9R45).", "r²SCAN single point (14 atoms, 196 k-points): 7 s on 16 vCPUs (AMD EPYC).", "r²SCAN single point with band energies, 3 runs (14 atoms, 48 k-points): from 7 s (bands at 15 k-points) to 13 s (bands at 22 k-points) on 4 vCPUs, summing to 29 s.", "r²SCAN+SOC single point with band energies (14 atoms, 48 k-points, with a search for the band edges over many further k-points): 9 s on 16 vCPUs (AMD EPYC).", "Together these used 16 vCPU-minutes.", "Of these, the runs added for a study of the band edges with spin–orbit coupling (methods run: r²SCAN, r²SCAN+SOC) used 6.5 vCPU-minutes.", "A calculation may also rest on runs that weren't added for it."]}}